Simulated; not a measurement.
{"formula": "YScGe2O7", "space_group": "C2", "property": "phonon spectrum", "method": {"name": "harmonic phonons by finite displacements in r²SCAN", "program": "Our DFT code for the forces and phonopy 4.13 for the dynamical matrices, with our own scripts for the force constants, their interpolation and the sums", "known_error": "In our tests of r²SCAN on insulators without moments, the highest optical frequency at Γ, without any longitudinal shift, was typically 1.3% from the measured one (91 crystals) and the entropy at 298 K 1.2% (62), with nine in ten within about 6 and 4%, but one soft polar mode was 30% too low. Those tests had phonopy's usual interpolation, and not this one, which hasn't been tested against measurement. It's least sure for the softest sound waves, which it can make too stiff or too soft, and so for the displacements, above all in layers, chains or molecules."}, "notes": ["The force constants are from frozen waves at 6 distinct wavevectors, on a superlattice that is at least 9 Å across.", "The LO–TO splitting is from Born charges and ε∞ found by perturbation theory in our DFT code with r²SCAN.", "The optical frequencies at Γ are without the shift of the longitudinal modes.", "On a superlattice under 10 Å across the displacements may be off by 5% or more, since it has few of the long waves on which they rest.", "The sums over the modes are given whether or not the crystal survives to each temperature, and leave out anharmonicity and thermal expansion.", "An instability between the calculated wavevectors could be missed, as could a weak one to a uniform strain.", "The Debye temperature is that of a Debye spectrum with the same mean frequency, and can lie far from the usual one, which rests on the sound waves.", "Wavevectors q are in the reciprocal axes of the conventional cell. After ≡ comes the shortest equivalent one.", "The remaining notes are on the crystal's structure and ground state.", "The gap in r²SCAN is typically 20 to 30% too narrow, by our tests."], "structure": {"cell": {"a": 6.824, "b": 8.824, "c": 4.885, "beta": 101.49}, "sites": [["Y", "2a", 0, 0, 0], ["Sc", "2a", 0, 0.6088, 0], ["Ge", "4c", 0.2279, 0.292, 0.4137], ["O", "2b", 0, 0.2335, 0.5], ["O", "4c", 0.1023, 0.7995, 0.2692], ["O", "4c", 0.214, 0.4584, 0.2174], ["O", "4c", 0.2384, 0.6359, 0.7938]], "relaxed_in": "r²SCAN", "starting_structure": "a calculated one from the Alexandria database"}, "values": {"has_imaginary_modes": false, "highest_frequency_cm-1": 945, "optical_frequencies_at_gamma_cm-1": [92, 126, 158, 164, 166, 180, 218, 221, 261, 273, 295, 303, 314, 332, 346, 350, 372, 385, 401, 424, 458, 486, 567, 725, 727, 749, 771, 787, 829, 914], "highest_longitudinal_frequency_at_gamma_cm-1": 945, "frequencies_at_zone_boundary_cm-1": {"q = (1/2, 1/2, 1/2)": [44, 90, 105, 122, 142, 155, 167, 182, 191, 227, 240, 250, 264, 279, 292, 305, 321, 352, 367, 382, 407, 427, 438, 461, 518, 533, 723, 734, 746, 791, 825, 840, 926], "q = (1/2, 1/2, 0)": [49, 92, 104, 117, 144, 151, 154, 190, 194, 210, 242, 256, 269, 284, 316, 321, 341, 346, 359, 370, 386, 399, 416, 458, 552, 584, 725, 739, 779, 792, 808, 828, 934], "q = (1, 0, 0) ≡ (0, 1, 0)": [57, 114, 138, 141, 146, 157, 158, 180, 200, 223, 223, 268, 282, 284, 289, 317, 326, 332, 350, 388, 396, 403, 407, 486, 520, 565, 711, 749, 774, 802, 817, 841, 922], "q = (1, 0, 1/2) ≡ (0, 1, 1/2)": [77, 93, 109, 124, 127, 144, 157, 159, 184, 188, 226, 260, 266, 285, 288, 292, 316, 353, 366, 386, 408, 436, 447, 481, 508, 526, 718, 734, 751, 802, 820, 827, 919], "q = (0, 0, 1/2)": [95, 95, 107, 112, 140, 147, 178, 200, 207, 208, 233, 254, 262, 274, 283, 303, 352, 359, 380, 380, 392, 414, 420, 444, 516, 547, 722, 746, 769, 783, 813, 871, 920]}, "dispersion_cm-1": {"(ζ, 0, 0)": {"ζ = 0": [0, 0, 0, 93, 129, 158, 166, 170, 182, 218, 222, 261, 273, 303, 314, 318, 335, 346, 370, 385, 388, 401, 429, 458, 567, 604, 727, 727, 771, 787, 805, 829, 941], "ζ = 1/2*": [68, 96, 112, 118, 128, 158, 162, 174, 191, 199, 227, 249, 288, 308, 315, 321, 334, 346, 369, 370, 383, 397, 418, 451, 556, 589, 719, 738, 778, 797, 810, 822, 937], "ζ = 1": [57, 114, 138, 141, 146, 157, 158, 180, 200, 223, 223, 268, 282, 284, 289, 317, 326, 332, 350, 388, 396, 403, 407, 486, 520, 565, 711, 749, 774, 802, 817, 841, 922]}, "(0, ζ, 0)": {"ζ = 0": [0, 0, 0, 92, 126, 160, 164, 170, 180, 221, 225, 261, 273, 295, 310, 317, 332, 350, 367, 372, 393, 421, 424, 486, 515, 571, 725, 749, 771, 787, 822, 849, 914], "ζ = 1/2*": [41, 73, 104, 111, 142, 162, 166, 179, 185, 228, 233, 255, 265, 290, 306, 311, 317, 350, 360, 382, 393, 415, 417, 486, 518, 567, 719, 748, 772, 795, 819, 845, 918], "ζ = 1": [57, 114, 138, 141, 146, 157, 158, 180, 200, 223, 223, 268, 282, 284, 289, 317, 326, 332, 350, 388, 396, 403, 407, 486, 520, 565, 711, 749, 774, 802, 817, 841, 922]}, "(0, 0, ζ)": {"ζ = 0": [0, 0, 0, 99, 129, 158, 164, 166, 181, 218, 237, 261, 294, 303, 314, 331, 343, 346, 362, 385, 385, 401, 425, 458, 487, 567, 727, 747, 771, 787, 829, 859, 919], "ζ = 1/4*": [56, 69, 96, 111, 127, 146, 166, 183, 192, 214, 234, 261, 271, 290, 302, 327, 347, 353, 369, 373, 396, 410, 421, 447, 501, 559, 724, 748, 768, 785, 820, 866, 919], "ζ = 1/2": [95, 95, 107, 112, 140, 147, 178, 200, 207, 208, 233, 254, 262, 274, 283, 303, 352, 359, 380, 380, 392, 414, 420, 444, 516, 547, 722, 746, 769, 783, 813, 871, 920]}}, "density_of_states": {"bin_width_cm-1": 50, "percent_of_modes": [1, 5, 10, 11, 6, 10, 10, 9, 7, 3, 4, 2, 0, 0, 7, 5, 6, 1, 3]}, "mean_frequency_cm-1": 390, "mean_frequency_by_element_cm-1": {"Y": 183, "Sc": 287, "Ge": 303, "O": 460}, "debye_temperature_of_the_mean_frequency_K": 749, "widest_gap_cm-1": 98, "branch_groups": [{"branches": 26, "range_cm-1": [0, 613], "kinetic_energy_percent": {"O": 57, "Ge": 20, "Y": 11, "Sc": 11}}, {"branches": 6, "range_cm-1": [711, 871], "kinetic_energy_percent": {"O": 88, "Ge": 11}}, {"branches": 1, "range_cm-1": [914, 945], "kinetic_energy_percent": {"O": 94}}], "zero_point_energy_meV_per_atom": 72.6, "vibrational_free_energy_meV_per_atom": {"50 K": 72, "100 K": 71, "200 K": 62, "298 K": 46, "600 K": -37, "1000 K": -202}, "vibrational_entropy_J_per_K_mol_atoms": {"50 K": 1.2, "100 K": 4.6, "200 K": 12.2, "298 K": 18.8, "600 K": 33.3, "1000 K": 45.3}, "isochoric_heat_capacity_J_per_K_mol_atoms": {"50 K": 2.7, "100 K": 7.6, "200 K": 14.5, "298 K": 18.3, "600 K": 22.7, "1000 K": 24.1}, "isochoric_specific_heat_at_298_K_J_per_g_K": 0.515, "mean_on_site_force_constant_N_per_m": {"Y": 236, "Sc": 254, "Ge": 584, "O": 259}, "rms_displacement_along_one_axis_at_298_K_Å": {"Y": 0.079, "Sc": 0.07, "Ge": 0.068, "O": 0.099}, "rms_displacement_along_one_axis_at_0_K_Å": {"Y": 0.038, "Sc": 0.041, "Ge": 0.035, "O": 0.059}, "rms_displacement_by_axis_at_298_K_Å": {"Y": {"a": 0.07, "b": 0.073, "c": 0.096}, "Sc": {"a": 0.066, "b": 0.07, "c": 0.072}, "Ge": {"a": 0.068, "b": 0.07, "c": 0.068}, "O": {"a": 0.09, "b": 0.092, "c": 0.111}}}, "ground_state": {"method": "r²SCAN", "program": "our DFT code", "energy_above_hull_meV_per_atom": 7, "magnetic_order": "none"}, "repeats": [{"of": "harmonic phonons", "report": ["VASP repeated the harmonic phonons with r²SCAN, on our DFT code's structure, at all its wavevectors. The Born charges and ε∞ are our DFT code's.", "Stability of the harmonic phonons in r²SCAN: no mode is imaginary at the wavevectors that were calculated. A weak instability to a uniform strain can be missed.", "At Γ the optical modes are at 83, 125, 153, 160, 165, 179, 216, 217, 261, 270, 292, 301, 313, 330, 344, 349, 372, 385, 401, 423, 459, 486, 566, 741, 743, 765, 786, 803, 841 and 929 cm⁻¹. That is without the field of a longitudinal wave, with which the highest is 961 cm⁻¹. No mode elsewhere is higher.", "On the zone's boundary, where a wave doubles the cell, the lowest mode at each point is 25 cm⁻¹ at q = (1/2, 1/2, 1/2), 45 cm⁻¹ at q = (1/2, 1/2, 0), 49 cm⁻¹ at q = (1, 0, 0) ≡ (0, 1, 0), 75 cm⁻¹ at q = (1, 0, 1/2) ≡ (0, 1, 1/2) and 87 cm⁻¹ at q = (0, 0, 1/2). The softest has 69% of its kinetic energy on O, 16% on Y and 11% on Ge. O moves furthest. Here q is in the reciprocal axes of the conventional cell. After ≡ comes the shortest equivalent wavevector.", "For this check both codes moved the atoms by about 0.025 Å, and not the first run's 0.003, so our test by energy that the electrons kept their state is looser. VASP's energy at rest isn't tested, since the codes' energies can't be compared.", "VASP repeated the forces on our DFT code's structure."], "run_times": {"this_calculation": ["Our DFT code, r²SCAN single point, 36 runs (11 atoms, 96 k-points): 14 to 19 s each on 4 vCPUs (AMD EPYC), summing to 9.9 min.", "Our DFT code, r²SCAN single point, 118 runs (22 atoms, 48 k-points): 9 to 16 s each on 16 vCPUs (AMD EPYC), summing to 23 min.", "phonopy, phonon spectrum and thermal properties from given force constants (11 atoms): 9 s on 4 vCPUs (Intel Xeon)."]}}], "notes_on_the_results": {"notes": ["For the interpolation, each force constant, apart from the dipoles' part, which is summed by Ewald's method, is shared among its pair's periodic images, with weights that fall as the seventh power of their distance, and the shares are then adjusted to meet Born and Huang's conditions of rotational invariance and zero stress. That leaves the modes at the superlattice's own wavevectors as they were calculated.", "The zone's boundary is listed only where a wave doubles the cell. The softest mode there has 65% of its kinetic energy on O, 18% on Y and 13% on Ge. O moves furthest.", "The dispersion's lines are in the reciprocal axes of the conventional cell, and run from Γ up to the wave that doubles the primitive cell. A point with * is interpolated, which is least sure for the lowest branches, and can make a real mode imaginary, or an imaginary one real. At ζ = 0 the longitudinal modes have their shift for that direction. On a superlattice under 10 Å across, a low mode with * can be off by half or more, as one was in our test of HfVGe."]}, "run_times": {"this_property": ["Our DFT code, r²SCAN single point, 37 runs (11 atoms, 96 k-points): 15 to 18 s each on 4 vCPUs (AMD EPYC), summing to 10 min.", "Our DFT code, r²SCAN single point, 118 runs (22 atoms, 48 k-points): 9 to 19 s each on 16 vCPUs (AMD EPYC), summing to 23 min.", "Our DFT code, r²SCAN DFPT permittivity and Born charges with their ground state (11 atoms, 75 k-points, further k-points of its own for the field's response): 11 s on 16 vCPUs (AMD EPYC).", "phonopy, phonon spectrum and thermal properties from given force constants (11 atoms): 9 s on 4 vCPUs (Intel Xeon).", "phonopy, phonon spectrum and thermal properties from given force constants (11 atoms): 23 s on 1 vCPU (Intel Xeon).", "phonopy, phonon density of states from given force constants (11 atoms): 8 s on 1 vCPU (Intel Xeon).", "phonopy, phonon dispersion from given force constants (11 atoms): 1 s on 1 vCPU (Intel Xeon).", "Together these used 6.8 vCPU-hours."]}}